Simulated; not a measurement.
{"material": "rutile TiO₂ with 1 Al for Ti and 1 Cl for O in 16 formula units, in the lowest arrangement found, stress-free", "wanted": "its permittivity, soft modes and gap, as a capacitor's dielectric", "series": ["rutile TiO₂ with 1 Al for Ti in 16 formula units, made neutral, in the lowest arrangement found, stress-free: what makes it neutral changes", "rutile TiO₂ with n times 1 Al for Ti and 1 Cl for O, in the lowest arrangement found, stress-free: the share changes", "rutile TiO₂ with 1 M for Ti and 1 Cl for O in 16 formula units, in the lowest arrangement found, stress-free: M changes"], "method": "Plane-wave PAW DFT in VASP 6.6.1 (a patched build, r10), at 0 K and without spin, in a neutral periodic cell, Ti₁₅AlO₃₁Cl. It has a cutoff of 600 eV, mostly the GW potentials, a correction for Pulay stress, and 8 k-points, moved a quarter of a step off Γ. The learned potential PET-MAD relaxed all 8 distinct arrangements of the added and missing atoms. It then searched for distortions from 178 shaken starts, and PBEsol relaxed its lowest 6 minima and went on from the lowest. The arrangements had two searches, of which the second and longer favoured symmetric ones, and replaced the first only if PBEsol put it 3 meV per formula unit lower. Each functional relaxed the atoms and the lattice itself, and went on downhill wherever a vibration at Γ was unstable, alone or with a strain, whose stiffness was taken from the learned potential. So only distortions with this cell's period were tried. Force constants are by central differences: along all 141 directions in PBEsol, and along the soft and polar ones (19 in r²SCAN+rVV10 and 20 in the LDA) in the others, with PBEsol's between the rest. Optical permittivities and Born charges are by perturbation theory, which VASP doesn't have for meta-GGAs. So each permittivity that is labelled r²SCAN+rVV10 has that functional's structure and forces, but PBEsol's optical part and Born charges on that structure. For fields of 1 MV/cm, the atoms are relaxed at fixed strain under the field's forces on their zero-field Born charges, with the symmetry that the field leaves. Gaps are on a finer mesh through Γ. A hybrid's is for the r²SCAN+rVV10 structure, as PBEsol's gap there plus the hybrid's change from it on a coarse mesh. The dielectric-dependent hybrid is PBE0 with its share of exact exchange set to 1 over PBEsol's mean optical permittivity there.", "definitions": "Permittivities are relative and at fixed strain, for one domain with classical ions at 0 K, and have no part from moving walls, hopping defects or carriers. a, b and c are the conventional axes of the ideal rutile structure, as this cell deforms them. Where it shears them, values along a, b and c are along the three perpendicular directions that lie nearest to them. A mean is a third of the trace. A numerical range is for every force constant being 0.1 eV/Å² stiffer or softer, and a permittivity is given as over a value where a direction that carries a dipole is too flat to resolve. The permittivity between two fields is the change in electric displacement over the change in field, each applied to the relaxed cell. An axis's soft mode is the lowest transverse vibration that gives at least a tenth of the ions' permittivity along it, or else the one that gives most. Where several give about a tenth, a slight change in the forces can change which that is. A negative frequency is an imaginary one. A polar distortion is one that allows a polarisation which the ions on their ideal sites wouldn't, and may be only a dopant's off-centring. Shifts are from the nearest ideal sites, less the anions' mean shift. Their polarisation has no part from the electrons, and includes that of the atoms that move around a dopant or vacancy, which isn't ferroelectricity. Space groups hold within 0.012 Å, and coordinations are Hoppe's effective ones. A cell's framework is the bonds of the cations on Ti's sites, up to 1.3 times each one's mean length. The cell counts as its phase while it keeps most of the ideal framework's bonds, gains few others, and keeps roughly its shape, so it may be tilted, distorted, or rebuilt around a dopant.", "known_errors": ["Against measurements, where the first method is judged by marks that were set beforehand. In these checks alone, a cell with any polar distortion counts as having a 1/ε of 0, since none of the measured crystals is ferroelectric.", "1/ε of rutile, anatase, SnO₂ and GeO₂ at room temperature, in r²SCAN+rVV10, PBEsol and the LDA: 7 values are off by a mean 27%, 31% and 21%, or with signs −23%, −31% and −19% (mark 20%). That misses.", "1/ε of rutile, titanates and BaZrO₃ under 50 K, in r²SCAN+rVV10, PBEsol and the LDA: 6 values are off by a mean 32%, 49% and 31%, or with signs −27%, −49% and −2.7% (mark 20%). That misses.", "1/ε between undoped oxides or their axes, in r²SCAN+rVV10, PBEsol and the LDA: 20 changes are off by 23%, 24% and 26% of their mean size (mark 50%); the sign is right in 20, 20 and 20 of 20 (mark 80%). That passes. Scored again afterwards, with each polar cell's own permittivity: 20 changes are off by 24%, 26% and 26% of their mean size; the sign is right in 20, 19 and 20 of 20.", "1/ε with doping or alloying, in rutile, perovskites and MgO, where Al in rutile has only a sign, in r²SCAN+rVV10, PBEsol and the LDA: 7 changes are off by 132%, 122% and 136% of their mean size (mark 50%); the sign is right in 8, 5 and 7 of 10 (mark 80%). That misses. Scored again afterwards, with each polar cell's own permittivity: 7 changes are off by 62%, 72% and 63% of their mean size; the sign is right in 8, 6 and 7 of 10.", "SrTiO₃'s permittivity between ±1 MV/cm at room temperature, from a fit that is probably extrapolated, and which of two directions in rutile a field lowers more, in r²SCAN+rVV10, PBEsol and the LDA: 1 value is off by 39%, 54% and 17%, or with signs 39%, 54% and 17% (mark 30%); the sign is right in 1, 1 and 1 of 1 (mark 100%). That misses.", "Undoped oxides' soft modes at room temperature, in r²SCAN+rVV10, PBEsol and the LDA: 11 values are off by a mean 17%, 27% and 15%, or with signs −14%, −27% and −9% (mark 15%). That misses.", "Undoped oxides' lattice constants at room temperature, in r²SCAN+rVV10, PBEsol and the LDA: 12 values are off by a mean 0.2%, 0.3% and 1.2%, or with signs −0.2%, −0.3% and −1.2% (mark 0.5%). That passes.", "Undoped oxides' optical permittivity, which for the first method is PBEsol's on its structure, in r²SCAN+rVV10, PBEsol and the LDA: 7 values are off by a mean 15%, 16% and 15%, or with signs 15%, 16% and 15% (mark 10%). That misses.", "Undoped oxides' gaps, mostly optical ones, in HSE06, the dielectric-dependent hybrid, r²SCAN+rVV10, PBEsol and the LDA: 18 values are off by a mean 8%, 6%, 29%, 42% and 40%, or with signs −2.6%, 3.0%, −29%, −42% and −40% (mark 10%); 11 changes are off by 38%, 20%, 38%, 48% and 43% of their mean size (mark 50%); the sign is right in 10, 11, 10, 9 and 10 of 11 (mark 80%). That passes.", "Undoped rutile TiO₂ is much too soft here. Its permittivity in r²SCAN+rVV10 is about 270 along a and 440 along c, against a measured 90 and 167 at room temperature, and 115 and 251 at 4 K (Samara and Peercy). So it probably turns polar too readily with strain or dopants. In PBEsol even the stress-free crystal distorts, by its vibration at (½, ½, ¼), which the real one doesn't.", "A ferroelectric cell's permittivity is that of one frozen domain. So a dopant or strain that makes it more polar can lower it here, and yet raise it at room temperature, by bringing the Curie point nearer. No such permittivity has a check against measurements.", "A finer k-mesh moved a soft mode's force constant by up to 0.1 eV/Å² in rutile, anatase and SrTiO₃, which is about 3% of a permittivity of 100, and 30% of one of 1,000. Equivalent axes can differ by as much. Four cases were repeated whole on finer meshes, which moved their gaps by under 1%.", "In the first 63 repeats in Quantum ESPRESSO, with other potentials, PBEsol's 1/ε differed by a median 3%. Soft crystals differed more: KTaO₃'s permittivity was about 330 here and 2,500 there, and BaO's 109 and 75.", "A doped cell is one arrangement, and not an average over them. So the arrangement, and the cell's shape, can decide the sign of a change, and of a trend with the share.", "The learned potential slightly favours polar forms. Of the first 135 cells that were searched again from another seed, two ended lower, by 1 and 4 meV per formula unit. "], "doubts": ["Some of these results are doubtful; see the notes after them."], "static_permittivity_along_a_b_c": {"r²SCAN+rVV10": [96.8, 96.8, 550], "PBEsol": [121, 121, 455], "LDA": [210, 210, 580]}, "mean_static_permittivity": {"r²SCAN+rVV10": 247, "PBEsol": 232, "LDA": 333}, "principal_static_permittivities": {"r²SCAN+rVV10": [55.5, 138, 550], "PBEsol": [49.6, 174, 473], "LDA": [131, 142, 730]}, "optical_permittivity_along_a_b_c": {"PBEsol on the r²SCAN+rVV10 structure": [6.67, 6.67, 8.18], "PBEsol": [6.58, 6.58, 8.1], "LDA": [6.85, 6.85, 8.28]}, "along c (the most polarisable axis in PBEsol)": {"static_permittivity's_numerical_range": {"r²SCAN+rVV10": [406, 920], "PBEsol": [367, 630], "LDA": [427, 1000]}, "permittivity_between_fields_of_±1_MV_per_cm": {"r²SCAN+rVV10": 247, "PBEsol": 300, "LDA": 247}, "polarisation_gained_in_each_field_uC_per_cm2": {"r²SCAN+rVV10": [21.59, 21.98], "PBEsol": [31.42, 21.61], "LDA": [27.15, 16.45]}, "energy_stored_in_each_field_J_per_cm3": {"r²SCAN+rVV10": [8.91, 9.01], "PBEsol": [11.38, 9.25], "LDA": [7.68, 6.25]}}, "soft_mode_along_a_b_c_per_cm": {"r²SCAN+rVV10": [76, 76, 37], "PBEsol": [68, 68, 44], "LDA": [36, 36, 36]}, "its_share_of_the_ions'_permittivity": {"r²SCAN+rVV10": [0.22, 0.22, 0.77], "PBEsol": [0.29, 0.29, 0.69], "LDA": [0.47, 0.47, 0.74]}, "the_cell's_lowest_and_highest_optical_vibration_per_cm": {"PBEsol": [44, 849]}, "gap_eV": {"r²SCAN+rVV10": 2.33, "PBEsol": 1.98, "LDA": 1.91, "HSE06": 3.52, "dielectric-dependent hybrid": 3.23}, "dielectric-dependent_hybrid's_share_of_exact_exchange": 0.139, "space_group": {"r²SCAN+rVV10": "Cm, whose arrangement is itself polar", "PBEsol": "Cm, whose arrangement is itself polar", "LDA": "Cm, whose arrangement is itself polar"}, "a_b_c_A": {"r²SCAN+rVV10": [4.62, 4.62, 2.954], "PBEsol": [4.631, 4.631, 2.944], "LDA": [4.58, 4.58, 2.925]}, "angles_deg": {"r²SCAN+rVV10": [89.9, 89.9, 88.3], "PBEsol": [90.0, 90.0, 88.2], "LDA": [90.0, 90.0, 88.5]}, "volume_per_formula_unit_A3": {"r²SCAN+rVV10": 31.52, "PBEsol": 31.55, "LDA": 30.67}, "mean_polar_shift_of_Ti_along_a_b_c_A": {"r²SCAN+rVV10": [0.003, 0.003, -0.01], "PBEsol": [0.006, 0.006, -0.026], "LDA": [-0.012, -0.012, -0.023]}, "polarisation_of_the_ions'_shifts_by_formal_charges_uC_per_cm2": {"r²SCAN+rVV10": 2.6, "PBEsol": 5.6, "LDA": 5.2}, "what_explains_them_in_r²SCAN+rVV10": {"by_element": {"Ti": {"mean_bond_A": 1.945, "shortest_bond_A": 1.773, "coordination": 5.6, "largest_shift_A": 0.43, "mean_PBEsol_born_charge_along_a_b_c_e": [5.72, 5.72, 7.25]}, "Al": {"mean_bond_A": 1.901, "shortest_bond_A": 1.854, "coordination": 5.9, "largest_shift_A": 0.07, "mean_PBEsol_born_charge_along_a_b_c_e": [3.78, 3.78, 3.9]}, "O": {"largest_shift_A": 0.18, "mean_PBEsol_born_charge_along_a_b_c_e": [-2.85, -2.85, -3.58]}, "Cl": {"largest_shift_A": 0.08, "mean_PBEsol_born_charge_along_a_b_c_e": [-1.19, -1.19, -1.47]}}, "framework's_bonds": {"ideal": 96, "lost": 0, "new": 0}, "valence_edge": {"over_the_mean_potential_at_the_oxygen_cores_eV": 122.79, "elements'_shares": {"O": 0.94}}, "conduction_edge": {"over_the_mean_potential_at_the_oxygen_cores_eV": 125.11, "elements'_shares": {"Ti": 0.94, "O": 0.06}}}, "changes": {"from": "rutile TiO₂, stress-free", "1000 over the mean static permittivity": {"r²SCAN+rVV10": 0.9, "PBEsol": 2.2, "LDA": -1.1, "methods_agree_on_the_sign": "no"}, "the permittivity between fields of ±1 MV/cm along the most polarisable axis": {"r²SCAN+rVV10": -57.0, "PBEsol": -115.0, "LDA": -25.0, "methods_agree_on_the_sign": "yes"}, "the gap, in eV": {"r²SCAN+rVV10": 0.12, "PBEsol": 0.11, "LDA": 0.07, "HSE06": 0.12, "dielectric-dependent hybrid": 0.23, "methods_agree_on_the_sign": "yes"}}, "r²SCAN+rVV10_structure": {"cell_A": [[4.692, 4.692, 5.913], [4.685, 4.685, -5.903], [-4.554, 4.548, -5.908]], "fractional_positions": {"Ti": "0.1293 0.3800 0.9996; 0.0065 0.0077 0.9961; 0.3794 0.1301 0.9989; 0.0865 0.8598 0.5000; 0.9914 0.4921 0.5000; 0.3581 0.5879 0.5000; 0.2329 0.2286 0.5000; 0.6358 0.3874 0.5000; 0.5289 0.0347 0.5000; 0.2522 0.7615 0.9929; 0.6297 0.8795 0.0004; 0.5104 0.5038 0.0039; 0.8805 0.6290 0.0011; 0.7593 0.2544 0.0071; 0.7370 0.7485 0.5000", "Al": "0.8796 0.1305 0.5000", "O": "0.0911 0.0935 0.5000; 0.2238 0.2759 0.6938; 0.4775 0.0334 0.6941; 0.0300 0.4697 0.3062; 0.0949 0.5957 0.9990; 0.2834 0.2275 0.3059; 0.1538 0.1484 0.0048; 0.3452 0.3458 0.9994; 0.5959 0.0947 0.0010; 0.0269 0.9775 0.8011; 0.2679 0.7175 0.8031; 0.1463 0.6464 0.5000; 0.5229 0.4630 0.8049; 0.2180 0.7679 0.1951; 0.4148 0.3892 0.5000; 0.5934 0.5986 0.5000; 0.7816 0.2237 0.8050; 0.4766 0.5287 0.1950; 0.6697 0.1608 0.5000; 0.8545 0.3459 0.5000; 0.7259 0.2786 0.1989; 0.9648 0.0206 0.1969; 0.7266 0.7843 0.6947; 0.9701 0.5289 0.6941; 0.5320 0.9790 0.3053; 0.4011 0.9016 0.9989; 0.7761 0.7230 0.3059; 0.6491 0.6532 0.9952; 0.8458 0.8452 0.0006; 0.9022 0.4005 0.0011; 0.8876 0.9125 0.5000", "Cl": "0.3528 0.8531 0.5000"}}, "notes_on_the_results": {"doubts": ["In r²SCAN+rVV10, PBEsol and the LDA a vibration that carries a dipole is so soft that the static permittivity along c (the most polarisable axis in PBEsol) is uncertain by more than 20%.", "In the LDA a field of 1 MV/cm seems to switch the cell to another polarisation or form, which may even lie slightly lower, so the permittivity between the fields includes that jump, and may not be reversible.", "In r²SCAN+rVV10, PBEsol and the LDA the cell is polar, so its permittivity may be a frozen ferroelectric's, and far from that at room temperature."]}, "run_times": ["a search with the learned potential PET-MAD, 4 runs (48 atoms): 187 to 504 s each on 16 vCPUs (AMD EPYC).", "a search with the learned potential PET-MAD, 4 runs (48 atoms): 199 to 550 s each on 32 vCPUs (AMD EPYC, Intel Xeon).", "PBEsol relaxation in VASP, 22 runs (48 atoms): 158 to 1,236 s each on 32 vCPUs (AMD EPYC, Intel Xeon).", "PBEsol forces on displaced atoms in VASP, 25 runs (48 atoms): 1,061 to 3,337 s each on 32 vCPUs (AMD EPYC, Intel Xeon).", "r²SCAN+rVV10 relaxation in VASP, 7 runs (48 atoms): 561 to 1,698 s each on 32 vCPUs (AMD EPYC, Intel Xeon).", "PBEsol permittivity and Born charges by perturbation theory in VASP, 3 runs (48 atoms): 2,652 to 4,200 s each on 32 vCPUs (AMD EPYC).", "r²SCAN+rVV10 forces on displaced atoms in VASP, 17 runs (48 atoms): 714 to 2,133 s each on 32 vCPUs (AMD EPYC, Intel Xeon).", "r²SCAN+rVV10 relaxation under constant forces in VASP, 7 runs (48 atoms): 1,650 to 4,189 s each on 32 vCPUs (AMD EPYC, Intel Xeon).", "r²SCAN+rVV10 levels on a fine mesh in VASP (48 atoms): 1,325 s on 32 vCPUs (AMD EPYC).", "PBEsol relaxation under constant forces in VASP, 4 runs (48 atoms): 237 to 1,289 s each on 32 vCPUs (AMD EPYC, Intel Xeon).", "PBEsol levels on a fine mesh in VASP, 5 runs (48 atoms): 451 to 2,002 s each on 32 vCPUs (AMD EPYC, Intel Xeon).", "LDA relaxation in VASP, 5 runs (48 atoms): 102 to 1,341 s each on 32 vCPUs (AMD EPYC, Intel Xeon).", "LDA forces on displaced atoms in VASP, 10 runs (48 atoms): 218 to 1,939 s each on 32 vCPUs (AMD EPYC, Intel Xeon).", "LDA permittivity and Born charges by perturbation theory in VASP (48 atoms): 3,361 s on 32 vCPUs (AMD EPYC).", "LDA relaxation under constant forces in VASP, 4 runs (48 atoms): 288 to 1,328 s each on 32 vCPUs (AMD EPYC).", "LDA levels on a fine mesh in VASP (48 atoms): 960 s on 32 vCPUs (AMD EPYC).", "HSE06 single point in VASP, 4 runs (48 atoms): 1,342 to 1,903 s each on 32 vCPUs (AMD EPYC, Intel Xeon).", "dielectric-dependent hybrid single point in VASP (48 atoms): 2,049 s on 32 vCPUs (AMD EPYC)."]}